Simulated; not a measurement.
{"title": "A matched pair for the selective deposition of Mo: MoF₆, with no inhibitor, on Mo(110) and on Al₂O₃", "precursor": "MoF₆ [molybdenum hexafluoride]", "co-reactant": "H₂ [hydrogen]", "series": ["Selective deposition: each precursor, with no inhibitor, on two surfaces. The first is bare Mo(110), and the second is amorphous Al₂O₃ with 7.2 OH per nm²", "Selective deposition: MoF₆ [molybdenum hexafluoride], with no inhibitor, on two surfaces. The first is bare Mo(110), and the second is each member in turn"], "method": "Plane-wave PAW DFT, on periodic slabs. Learned potentials quenched any glass and proposed the poses and paths, and r²SCAN+rVV10 refined the lowest, so it gives the structures, bond lengths and charges. The other functionals' energies are single points on those structures, with hybrids only where the slab has a gap. A lower pose or path may exist, and only a few sorts of first reaction were searched.", "known_errors": "Such calculations failed our test of whether they predict a measured selectivity. A kinetic rule, which we fixed beforehand, turned their energies into a call of growth on one surface, on the other, or with no selectivity. It was right for 22 of 50 published cases (44%), where always saying “no selectivity” is right for 25. Of the 25 selective cases it got 6 and had 3 backwards, and it called 9 of the other 25 selective. Where all the functionals agreed it was right for 19 of 38. On 24 further cases it got 11, as does that same guess. This tests the slabs, the energies and that rule together, and says nothing of any one energy's accuracy. The simpler comparisons of rates that are given here weren't tested themselves, and neither they nor the methods' agreement should be read as a forecast of whether or where a film grows. Each surface is one small, ideal patch, which is taken to stay as it is. A rate is that of the most reactive site that was found, however scarce, so a face with few such sites can seem as reactive as one with many. Steps, grain boundaries, dirt, later reactions, the precursor's decomposition in the gas and the growth of nuclei are left out, so a ratio of first steps' rates isn't a film's selectivity. This method's transition states missed our check against measurements: r²SCAN+rVV10 put 18 of 19, mostly of small molecules on silicon and metals, lower against the gas than experiments do, and was off by 0.38 eV on average (76% of their mean size, or 3.7 decades in a rate at 250 °C), and rev-vdW-DF2 by 0.30 eV (59%). A second check judged r²SCAN+rVV10's mean errors by pass marks that we fixed beforehand. Its measurements are mostly of small molecules, and its desorptions mostly of weakly bound ones, near 200 K. The 55 free-energy barriers to desorption from metals were 22% off, mostly too high, which passes, but is no better than guessing one value for all (rev-vdW-DF2 was 30% off, mostly too low, and misses). Without Au and Ag r²SCAN+rVV10's error is 32%, which would miss. The 31 on bare oxides and graphite were 18% off, which passes (rev-vdW-DF2 was 29% off, and misses). The 20 prefactors of desorption were 1.5 decades off, mostly too high, which only just passes, but is no better than guessing one value for all. The 16 free-energy barriers to a first reaction on metals were 26% off, mostly too low, which misses (rev-vdW-DF2 was 26% off, mostly too low, and misses). The 14 free-energy barriers to a layer's decomposition on metals were 51% off, mostly too high, which misses, and is no better than guessing one value for all (rev-vdW-DF2 was 50% off, and misses). The worst was four times too high, in a perfect layer that left its fragments no free site, and 3 more layers gave no value. The 10 chances that a precursor reacts at a collision were 4.2 decades off, too high in 8, which misses, and is no better than guessing one value for all (rev-vdW-DF2 was 4.0 decades off, too high in 8, and misses). About half of those references are our estimates from the dose that saturates a face, whereas the calculation is for its best site. The 12 chances that H₂ or CH₄ reacts at a collision with a metal were 1.6 decades off, too high in 12, which passes (rev-vdW-DF2 was 1.0 decades off, too high in 10, and passes). The 43 full layers' densities were 27% off, which misses. On metals the outcome was right for 42 of 43 molecules that react on heating, and 18 of 27 that leave whole, which misses. Another 5 of its slowest cases hadn't ended. No rate was checked for a precursor of Mo, Ru or Hf, on a native oxide, or for any precursor on a layer. The Al₂O₃ slab isn't in its lowest form. The values here count from the slab as it was prepared, unless they say otherwise.", "definitions": "Energies are electronic ones, in eV, with no zero-point term. A binding energy, a top and a reaction energy count from the surface and the molecule apart, and are negative where they lie lower. A reaction's top is its highest saddle, or what stands in for one, and its products may lie higher still. Its barrier is that top above the whole molecule's bound state, as it's given. No barrier was searched between that state and the gas or a path's start, so the desorption barrier is taken as the binding's size. A reaction's values are those of the site where its path was followed, and its product may lie lower at another. A table of the fastest reaction's rates takes each method's own fastest at each temperature. A star marks what is bound to the surface, and ·H a molecule or ligand that has taken up a hydrogen.", "rates": {"about": "Rates are by transition-state theory, from each named method's energies on r²SCAN+rVV10's structures, with a value for each temperature. The spread is the range of the methods' logarithms. rev-vdW-DF2 and optB88-vdW are close kin, so their agreement shows little. Gases are ideal, with their translation, rigid rotation, symmetry number and spin. Calculated vibrations are r²SCAN+rVV10's harmonic ones, of the whole molecule and of the surface's light atoms that it engages. A small imaginary one counts as real, and any under 50 cm⁻¹ is raised to that. Estimated vibrations come from a rule of ours, which turns a gas's rigid motions into soft vibrations and is fitted to calculated ones, so their prefactors are only typical ones. On 919 calculated states, most of them outside that fit, it misses the free energy's thermal part by 12% on average (about 13-fold in a rate at 280 °C), and by far more with bulky ligands, so it's shifted to match a like calculated state where there is one. Where H₂ meets a precursor's fragment, the estimate for a top or an added product is instead the median of the like calculated ones, which misses those by 7% on average. Every site is taken to cover 0.2 nm², to match the calculated one, to ignore its neighbours and to trap each molecule that strikes it while it's empty. Desorption follows from that by detailed balance. “At once” marks a constant over kT/h, about 10¹³ s⁻¹, where this theory fails and no spread is given. A reaction's rate is how fast an unreacted site is converted for good, if that were its only reaction. A product can fall back until its by-product leaves, or until a further step uses it up, which is assumed to take a second. Only the time that a site spends unreacted is counted, so a rate can exceed that step's. A reaction with no barrier, whose product lies below the bound molecule, is taken straight from the gas, with no wait as that molecule, so its rate is an upper limit. An H atom that splits off an arriving molecule on a metal is assumed not to return. The rate includes the wait for a molecule, so it can't exceed the collisions, and methods that all reach that limit may still differ on the barrier. Tunnelling, other conformers and a weakly bound molecule's free gliding are left out, so the spread isn't the whole error. These are single steps on an ideal face, and not rates of growth.", "celsius": [250, 400, 550], "pressures_Pa": {"co-reactant": 100}}, "surfaces": {"Mo(110)": {"is": "bare Mo(110)", "work_function_eV": {"r²SCAN+rVV10": 4.74}}, "Al₂O₃": {"is": "amorphous Al₂O₃ with 7.2 OH per nm²", "note": "This is one patch of 1.1 nm² of one glass, whose sites differ from each other and from other patches'.", "slab's_band_edges_from_the_vacuum_eV": {"r²SCAN+rVV10": {"highest_filled": -6.72, "lowest_empty": -2.14}, "HSE06-D3(BJ)": {"highest_filled": -7.6, "lowest_empty": -1.92}}}}, "precursor_on_the_clean_surfaces": {"Mo(110)": {"cell": "1.12 nm², 64 atoms before the gas, 3×3 k-points and 570 eV", "whole_molecule": {"held_by": "4 bonds between its F and the face's Mo and 2 bonds between its Mo and the face's Mo", "shortest_distances_Å": {"its F to the face's Mo": 2.07, "its Mo to the face's Mo": 3.21}, "its_most_stretched_bond": "Mo–F, by 13%", "bader_charge_of_the_bound_molecule_e": -1.64, "binding_energy_eV": {"r²SCAN+rVV10": -3.39, "rev-vdW-DF2": -2.59, "optB88-vdW": -2.79, "spread": "0.80 eV (24%)"}, "vibrations": "calculated", "desorption": {"log10_prefactor_per_second_at_400_C": 15.7, "log10_rate_constant_per_second": {"r²SCAN+rVV10": [-15.9, -8.8, -4.3], "rev-vdW-DF2": [-8.1, -2.8, 0.6], "optB88-vdW": [-4.3, -0.7]}}}, "fastest_reaction_by_r²SCAN+rVV10_at_400_C": {"equation": "MoF₆ → MoF₄* + F* + F*", "doubts": ["Some of these results are doubtful; see the notes after them."], "sort": "a reaction in which its Mo–F bond parts", "bader_charge_of_the_gas's_atoms_at_its_end_e": -3.02, "reaction_energy_eV": {"r²SCAN+rVV10": -6.16, "rev-vdW-DF2": -5.26, "optB88-vdW": -5.4, "spread": "0.90 eV (15%)"}, "vibrations": "calculated", "notes_on_the_results": {"doubts": ["No barrier was found on the path to its product, so its rate is an upper limit.", "Its reaction energy is that of a lower form of the product, to which no way was calculated."]}}, "other_reactions": [{"equation": "MoF₆ → MoF₄* + F* + F*, in which further bonds part too", "doubts": ["Some of these results are doubtful; see the notes after them."], "r²SCAN+rVV10": {"top_eV": -3.38, "reaction_energy_eV": -6.08}, "notes_on_the_results": {"doubts": ["Bonds other than its own changed too, and the energies include that.", "Its reaction energy is that of a lower form of the product, to which no way was calculated."]}}]}}, "co_reactant_on_the_clean_surface": {"Mo(110)": {"cell": "1.12 nm², 64 atoms before the gas, 3×3 k-points and 510 eV", "whole_molecule": {"held_by": "2 bonds between its H and the face's Mo", "shortest_distances_Å": {"its H to the face's Mo": 1.88}, "its_most_stretched_bond": "H–H, by 17%", "bader_charge_of_the_bound_molecule_e": -0.17, "binding_energy_eV": {"r²SCAN+rVV10": -0.5, "rev-vdW-DF2": -0.4, "optB88-vdW": -0.35, "spread": "0.15 eV (30%)"}, "vibrations": "calculated", "desorption": {"log10_prefactor_per_second_at_400_C": 14.4, "log10_rate_constant_per_second": {"r²SCAN+rVV10": [10.2, 11.2, 11.7], "rev-vdW-DF2": [11.1, 11.9, 12.3], "optB88-vdW": [11.6, 12.3, 12.6], "spread": [1.4, 1.1, 0.9]}}}, "fastest_reaction_by_r²SCAN+rVV10_at_400_C": {"equation": "H₂ → H* + H*", "doubts": ["Some of these results are doubtful; see the notes after them."], "sort": "scission of its H–H bond", "lengths_at_its_top_Å": {"H–H, parting": 1.06}, "bader_charge_of_the_gas's_atoms_at_its_end_e": -0.98, "barrier_eV": {"r²SCAN+rVV10": 0.05, "rev-vdW-DF2": 0.07, "optB88-vdW": 0.08, "spread": "0.03 eV"}, "top_eV": {"r²SCAN+rVV10": -0.45, "rev-vdW-DF2": -0.34, "optB88-vdW": -0.27, "spread": "0.18 eV (40%)"}, "reaction_energy_eV": {"r²SCAN+rVV10": -1.62, "rev-vdW-DF2": -1.41, "optB88-vdW": -1.33, "spread": "0.29 eV (18%)"}, "vibrations": "calculated", "log10_prefactor_per_second_at_400_C": 13.0, "notes_on_the_results": {"doubts": ["By r²SCAN+rVV10 at 400 °C its H could return within a second, so its rate holds only if that H is carried off."]}}, "log10_rate_of_the_fastest_reaction_per_site_per_second": {"r²SCAN+rVV10": [6.2, 6.2, 6.1], "rev-vdW-DF2": [6.2, 6.1, 6.0], "optB88-vdW": [6.2, 6.0, 5.9], "spread": [0.0, 0.2, 0.2]}}}, "co_reactant_on_what_the_precursor_leaves_at_250_C": {"Al₂O₃": {"cell": "1.11 nm², 118 atoms before the gas, 1×1 k-points and 570 eV", "whole_molecule": {"held_by": "no bond or hydrogen bond, going by distances", "shortest_distances_Å": {"its H to the face's Al": 2.56}, "bader_charge_of_the_bound_molecule_e": 0.0, "binding_energy_eV": {"r²SCAN+rVV10": -0.11, "rev-vdW-DF2": -0.09, "optB88-vdW": -0.12, "HSE06-D3(BJ)": -0.12, "ωB97M-V": -0.12, "spread": "0.03 eV (27%)"}, "vibrations": "calculated", "desorption": {"log10_rate_constant_per_second": {"r²SCAN+rVV10": ["at once", "at once", "at once"], "rev-vdW-DF2": ["at once", "at once", "at once"], "optB88-vdW": ["at once", "at once", "at once"], "HSE06-D3(BJ)": ["at once", "at once", "at once"], "ωB97M-V": ["at once", "at once", "at once"]}}}, "fastest_reaction_by_r²SCAN+rVV10_at_400_C": {"equation": "MoOF₅* + H₂ → MoHOF₄* + HF", "sort": "transfer of its hydrogen to the fragment's F", "lengths_at_its_top_Å": {"H–F, forming": 1.15, "Mo–H, forming": 1.85}, "barrier_eV": {"r²SCAN+rVV10": 1.63, "rev-vdW-DF2": 1.65, "optB88-vdW": 1.72, "HSE06-D3(BJ)": 1.71, "ωB97M-V": 1.75, "spread": "0.12 eV (7%)"}, "top_eV": {"r²SCAN+rVV10": 1.52, "rev-vdW-DF2": 1.56, "optB88-vdW": 1.6, "HSE06-D3(BJ)": 1.59, "ωB97M-V": 1.63, "spread": "0.11 eV (7%)"}, "reaction_energy_with_the_by_product_in_the_gas_eV": {"r²SCAN+rVV10": 1.05, "rev-vdW-DF2": 1.16, "optB88-vdW": 1.19, "HSE06-D3(BJ)": 0.97, "ωB97M-V": 0.78, "spread": "0.41 eV (39%)"}, "desorption_barrier_of_the_by_product_eV": {"r²SCAN+rVV10": 0.54, "rev-vdW-DF2": 0.55, "optB88-vdW": 0.58, "HSE06-D3(BJ)": 0.48, "ωB97M-V": 0.38, "spread": "0.20 eV (37%)"}, "vibrations": "calculated", "log10_prefactor_per_second_at_400_C": 10.8}, "log10_rate_of_the_fastest_reaction_per_site_per_second": {"r²SCAN+rVV10": [-11.7, -8.3, -6.2], "rev-vdW-DF2": [-12.1, -8.6, -6.4], "optB88-vdW": [-12.5, -9.0, -6.7], "HSE06-D3(BJ)": [-12.4, -8.9, -6.7], "ωB97M-V": [-12.8, -9.2, -6.9], "spread": [1.1, 0.9, 0.7]}, "other_reactions": [{"equation": "MoOF₅* + H₂ → MoHF₅(OH)*", "r²SCAN+rVV10": {"top_eV": 2.13, "reaction_energy_eV": 1.15}, "notes_on_the_results": {"doubts": ["At 400 °C its product mostly falls back."]}}]}}, "comparison": {"about": "These are calculated steps on ideal slabs, and no forecast of whether or where a film grows, even where the methods agree. A rule that we built on such steps called 22 of 50 published cases of selective deposition rightly (44%), where always saying “no selectivity” gets 25. What follows comes from the same states as the rates above. The precursor's uptake is how often an empty site gains it for at least a second. Where the bound molecule stays that long, every collision is assumed to count, less any that a calculated saddle before that state turns back. Otherwise it's the collisions times the chance of its likeliest reaction that leaves its central atom there. It has a range where a product can fall back or carry that atom off, or where the whole molecule, if it ignored its neighbours, would fill most sites but leaves within a second, as the further step that uses that state up takes a second or no time. Where r²SCAN+rVV10 has a by-product leave within that second, its calculated exit is the further step, and gives no range.", "log10_of_the_precursor's_uptake_on_Mo(110)_over_that_on_Al₂O₃": {"r²SCAN+rVV10": [0.0, 0.0, 0.3], "rev-vdW-DF2": [1.1, 2.0, 2.7], "optB88-vdW": [0.1, 0.7, 1.5], "spread": [1.1, 2.0, 2.4]}, "at_400_C": "By r²SCAN+rVV10, on Mo(110) the precursor binds by 3.4 eV and stays, and is assumed to be taken up at every collision, which is an upper limit, as any barrier on its way in is left out. On Al₂O₃ the precursor is taken up by reacting (MoF₆ → MoF₅* + F*, with one of the face's O pulled off it and onto the Mo in the product's settled form, so that the unit has no bond to the face), at very roughly 10^4 s⁻¹. On Al₂O₃ the top is approximate, so the rate is rough. On Al₂O₃ part of that reaction's way has no calculated top, so the rate may be too high. Its calculated uptake is within tenfold on the two by r²SCAN+rVV10 and optB88-vdW, but at least tenfold faster on Mo(110) by rev-vdW-DF2. It's over 1 s⁻¹ on both by all 3 methods."}, "run_times": {"about": "Measured hours of all the calculations that this pair draws on, most of which other records share. A card is a GPU.", "programs": ["dft", "dft", "PET-MAD-S 1.6.0", "simple-dftd3 1.7"], "r²SCAN+rVV10": {"core_hours": 1066.68}, "rev-vdW-DF2": {"core_hours": 45.1}, "optB88-vdW": {"core_hours": 58.84}, "HSE06-D3(BJ)": {"core_hours": 5.44, "card_hours": 0.09}, "ωB97M-V": {"core_hours": 12.85, "card_hours": 0.12}, "searches, and other runs": {"core_hours": 161.03, "card_hours": 0.17}}}